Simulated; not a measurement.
{"formula": "YInGe2", "space_group": "P4/mmm", "property": "orbital make-up of the electronic states", "method": {"name": "r²SCAN, with Löwdin's projections of the states", "program": "our DFT code", "known_error": "In our tests on 61 crystals, our DFT code and VASP agreed within 0.05 eV on a centre and 1 point on a share nine times in ten, but another choice of orbitals often changes a share by 10 to 60% of itself, and typically moves a centre by 0.1 eV, or by 0.3 for an early metal's d and 0.7 for a metal's p."}, "notes": ["Our DFT code projects the states on free atoms' orbitals, made orthogonal by Löwdin's method, and our own script averages over energy, so counts and shares are approximate.", "A shell's centre is the mean energy of the middle 80% of its filled states, over all its element's atoms, and its marks are the means around their 10% and 90% points. Its count includes its share of the bonds, so a formally empty shell has one too.", "Energies are from the Fermi level, and states are counted down to −17 eV. A shell may have gaps between its marks, so its centre is a mean and needn't be a level. Weight in a distant band can pull a mark far out, and the centre too.", "Densities of states are of both spins, and are converged to about 5%, except beside narrow peaks and in dips. Those at the Fermi level are averaged over about 0.1 eV, so beside a steep edge they take in its tail.", "The rest of the states lies in shells that aren't named, such as most elements' outer s, or in no orbital, as between the atoms. Most metals' empty p shells aren't projected on, so their neighbours' counts and shares take in part of that weight.", "The d shell of Y is wide enough to take in part of the neighbours' states, so its weight in the filled states and at the Fermi level can be too high.", "These states are calculated without spin–orbit coupling, which would split In 5p."], "structure": {"cell": {"a": 4.572, "c": 4.096}, "sites": [["Y", "1a", 0, 0, 0], ["In", "1c", 0.5, 0.5, 0], ["Ge", "2e", 0, 0.5, 0.5]], "relaxed_in": "r²SCAN", "starting_structure": "a calculated one from the Alexandria database"}, "values": {"filled_shells": {"Y 4d": {"electrons_per_atom": 2.3, "centre_eV": -3.1, "lower_mark_eV": -8.2, "upper_mark_eV": -0.6}, "In 5s": {"electrons_per_atom": 1.1, "centre_eV": -5.68, "lower_mark_eV": -9.9, "upper_mark_eV": -1.7}, "In 5p": {"electrons_per_atom": 1.8, "centre_eV": -4.21, "lower_mark_eV": -9.9, "upper_mark_eV": -0.8}, "Ge 4s": {"electrons_per_atom": 1.5, "centre_eV": -8.14, "lower_mark_eV": -10.6, "upper_mark_eV": -2.7}, "Ge 4p": {"electrons_per_atom": 2.6, "centre_eV": -3.03, "lower_mark_eV": -7.0, "upper_mark_eV": -0.8}}, "states_at_the_fermi_level_per_eV_per_atom": 0.45, "mean_states_per_eV_per_atom_in_ranges_from_the_fermi_level": {"−1.5 to 0 eV": 0.4, "−0.3 to 0 eV": 0.4, "0 to 0.3 eV": 0.44, "0 to 1.5 eV": 0.45}, "shares_at_the_fermi_level_percent": {"Ge 4p": 48, "Y 4d": 22, "In 5p": 12, "Ge 4s": 9, "In 5s": 5, "the rest": 4}, "states_at_the_fermi_level_per_eV_per_atom_of_its_element": {"Y 4d": 0.4, "In 5s": 0.081, "In 5p": 0.22, "Ge 4s": 0.083, "Ge 4p": 0.42}}, "ground_state": {"method": "r²SCAN", "program": "our DFT code", "energy_above_hull_meV_per_atom": 101, "magnetic_order": "none"}, "notes_on_the_results": {"notes": ["Within 1.5 eV of the Fermi level the density of states, per eV and atom and averaged over about 0.1 eV, is highest (0.55) at +1.45 eV. Within 1.5 eV of the Fermi level it is lowest (0.32) at −0.40 eV."]}, "run_times": {"this_property": ["Our DFT code, r²SCAN single point with density of states (4 atoms, 576 k-points, 3,136-point k-mesh for the density of states): 28 s on 4 vCPUs (Intel Xeon)."]}}